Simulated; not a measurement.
{"formula": "Ba2Cr5S10", "space_group": "P-1", "property": "relaxed structure and formation energy", "method": {"name": "r²SCAN", "program": "dft", "known_error": "On magnetic metals in our tests, it missed measured formation enthalpies by 0.08 eV per atom and volumes by 2% on average. Its competing phases and elements may have used any of our builds. Put on one zero, their energies agreed within 0.13 meV per atom in nine of ten, but about one magnetic run in fifty ended in another state."}, "notes": ["A learned potential took the relaxation's first steps, and DFT finished it. No distortion of lower symmetry was looked for, except any that an order of spins or orbitals brings, so the crystal may be unstable against one.", "The hull is built from a list of measured and predicted phases of these elements, in the same method. Most of those were relaxed by a learned potential and then loosely by DFT, which in a few left the potential's cell as it was.", "In our tests the cohesive energies of 22 transition metals missed by 0.4 eV per atom on average, and a compound carries its elements' errors in proportion.", "The states at the Fermi level are averaged over about 0.1 eV.", "A label such as Ba1 counts that element's sites, in the structure's order.", "The formation energy is relative to bcc Ba, antiferromagnetic bcc Cr and orthorhombic S₈.", "Our list of phases has no other structure of this formula, so none was compared.", "The relaxed crystal is itself among the listed phases, one from the Materials Project.", "Without a U, r²SCAN can turn an insulating sulfide or selenide with moments into a metal, as r²SCAN did GaV₄S₈ in our tests, though most such metals had no gap in HSE06 either.", "r²SCAN can give a metal moments that are too large, or that the real one lacks, and can choose the wrong order."], "caution": "Some of these results are doubtful; see the notes after them.", "values": {"formation_energy_eV_per_atom": -1.346, "energy_above_hull_meV_per_atom": 32, "cohesive_energy_eV_per_atom": 4.35, "band_gap_eV": 0.0, "states_at_fermi_level_per_eV_per_atom": 0.27, "unenhanced_sommerfeld_coefficient_mJ_per_K2_per_mol_of_atoms": 0.63, "density_g_per_cm3": 4.13, "volume_Å3_per_atom": 20.22, "magnetic_order": "antiferromagnetic", "kind_of_order_is_decided_in_this_method": false, "net_moment_μB_per_formula_unit": 0.0, "dimensions_of_bonding": 3, "is_polar": false, "nearest_neighbours_Å": {"Cr–S": 2.28, "Ba–S": 3.13}, "neighbours": {"Ba1": "11 S at 3.13 to 3.68 Å", "Ba2": "12 S at 3.22 to 3.87 Å [BaS₁₂ anticuboctahedron]", "Cr1": "6 S at 2.28 to 2.52 Å and 3 Cr (1 at 2.87, 1 at 3.04 and 1 at 3.08 Å) [CrS₆ octahedron, uneven bonds, angles 76 to 100°]", "Cr2": "6 S at 2.31 to 2.52 Å [CrS₆ octahedron, angles 81 to 101°]", "Cr3 and Cr4": "6 S at 2.34 to 2.45 Å [CrS₆ octahedron, angles 83 to 97°]", "Cr5": "6 S at 2.36 to 2.44 Å and 2 Cr at 2.87 and 3.04 Å [CrS₆ octahedron, angles 79 to 97°]", "S1 and S2": "4 Cr at 2.41 to 2.52 Å and 1 Ba at 3.39 to 3.46 Å", "S3": "3 Cr (1 at 2.31, 1 at 2.37 and 1 at 2.43 Å) and 2 Ba at 3.40 and 3.42 Å", "S4, S5 and S6": "2 Cr at 2.28 to 2.41 Å (74 to 82° apart) and 4 Ba (3 at 3.22 to 3.42 and 1 at 3.75 to 3.87 Å)", "S7 and S8": "3 Cr at 2.40 to 2.52 Å and 3 Ba at 3.40 to 3.68 Å", "S9": "3 Cr (2 at 2.34 and 1 at 2.35 Å) and 1 Ba at 3.13 Å", "S10": "4 Cr at 2.37 to 2.46 Å"}, "shortest_distances_of_other_pairs_Å": {"Ba–Cr": 3.96}, "lowest_mixture_of_other_formulas": [{"formula": "BaCr2S4", "space_group": "Pmmn", "share_of_atoms": 0.643, "formation_energy_eV_per_atom": -1.477, "structure_is_by_analogy": true}, {"formula": "BaCr10S16", "space_group": "P-1", "share_of_atoms": 0.298, "formation_energy_eV_per_atom": -1.179, "structure_is_from": "the Materials Project"}, {"formula": "BaS3", "space_group": "P-42_1m", "share_of_atoms": 0.059, "formation_energy_eV_per_atom": -1.282, "structure_is_from": "the Materials Project"}], "energy_above_that_mixture_meV_per_atom": 32}, "structure": {"cell": {"a": 5.896, "b": 6.819, "c": 17.197, "alpha": 84.54, "beta": 87.45, "gamma": 90.07}, "sites": [["Ba", "2i", 0.1409, 0.1852, 0.2671], ["Ba", "2i", 0.2648, 0.7635, 0.9439], ["Cr", "2i", 0.0626, 0.2864, 0.8456], ["Cr", "2i", 0.2163, 0.3292, 0.6715], ["Cr", "2i", 0.2619, 0.3776, 0.4906], ["Cr", "2i", 0.2725, 0.876, 0.4982], ["Cr", "2i", 0.421, 0.7104, 0.1665], ["S", "2i", 0.0784, 0.1112, 0.573], ["S", "2i", 0.0867, 0.603, 0.5772], ["S", "2i", 0.149, 0.6852, 0.2731], ["S", "2i", 0.1856, 0.481, 0.1077], ["S", "2i", 0.1864, 0.968, 0.1074], ["S", "2i", 0.3169, 0.264, 0.9418], ["S", "2i", 0.3265, 0.0772, 0.7696], ["S", "2i", 0.3278, 0.5322, 0.7697], ["S", "2i", 0.4294, 0.1417, 0.416], ["S", "2i", 0.4443, 0.6485, 0.4172]], "relaxed_in": "r²SCAN", "before_relaxation": {"source": "a calculated one from the Materials Project", "space_group": "P-1", "cell": {"a": 5.955, "b": 6.828, "c": 17.24, "alpha": 84.64, "beta": 87.91, "gamma": 89.98}, "sites": [["Ba", "2i", 0.1421, 0.1838, 0.2677], ["Ba", "2i", 0.2603, 0.7634, 0.9444], ["Cr", "2i", 0.0778, 0.288, 0.8434], ["Cr", "2i", 0.2233, 0.3298, 0.6718], ["Cr", "2i", 0.2564, 0.3783, 0.4897], ["Cr", "2i", 0.265, 0.8753, 0.4976], ["Cr", "2i", 0.4151, 0.7095, 0.1661], ["S", "2i", 0.0807, 0.111, 0.5735], ["S", "2i", 0.0889, 0.6038, 0.5776], ["S", "2i", 0.1422, 0.6838, 0.275], ["S", "2i", 0.1754, 0.4833, 0.1095], ["S", "2i", 0.1751, 0.9628, 0.1094], ["S", "2i", 0.3284, 0.2639, 0.9411], ["S", "2i", 0.3351, 0.0779, 0.7681], ["S", "2i", 0.3355, 0.5347, 0.7686], ["S", "2i", 0.4292, 0.141, 0.4191], ["S", "2i", 0.4431, 0.6467, 0.4186]]}}, "notes_on_the_results": {"notes": ["Through its 11 S, Ba1 shares faces with 2 Ba and 6 Cr, edges with 2 Ba and 3 Cr, and corners with 4 Ba and 9 Cr. Through its 12 S, Ba2 shares faces with 8 Ba and 6 Cr, and corners with 4 Ba and 8 Cr. Through its 6 S, each Cr shares faces with 0 to 5 Ba and 0 to 3 Cr, edges with 0 to 2 Ba and 0 to 6 Cr, and corners with 1 to 5 Ba and 0 to 7 Cr (Cr–S–Cr 128 to 154°).", "The magnetic order is undecided, since the lowest states are too close to rank with confidence.", "Against the structure on which the magnetic orders were first compared, the lowest one's relaxation strains the crystal by up to 1.2% and shifts atoms by up to 0.09 Å.", "Any gap is under 0.05 eV. Its Fermi level lies about 0.3 eV below a gap of about 1.0 eV, with 4 holes between them for every 68 atoms."]}, "run_times": {"relaxation_and_ground_state": ["The learned potential PET-OMat, first guess at the structure, which DFT may not use (34 atoms): 44 s on 4 vCPUs (AMD EPYC).", "r²SCAN single point, 69 runs: from 16 s (34 atoms, 16 k-points, spin-polarised) to 2.9 min (68 atoms, 72 k-points, spin-polarised) on 16 vCPUs (AMD EPYC), summing to 73 min.", "r²SCAN relaxation, 8 runs (spin-polarised): from 94 s (34 atoms, 60 k-points, 6 steps) to 4.2 min (34 atoms, 60 k-points, 13 steps) on 16 vCPUs (AMD EPYC), summing to 24 min.", "r²SCAN single point with band energies (68 atoms, 72 k-points, bands at 104 k-points, spin-polarised): 7.0 min on 16 vCPUs (AMD EPYC).", "Together these used 28 vCPU-hours."]}}